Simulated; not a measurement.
{"formula": "K2AgNbS4", "space_group": "Fddd", "property": "refractive index and optical absorption", "method": {"name": "r²SCAN+rVV10 by independent particles, moved to HSE06's gap, without excitons, local fields, phonons or spin–orbit coupling", "program": "dft", "known_error": "In our tests on 54 crystals with direct gaps over 1.2 eV, it missed the refractive index measured below the gap by 3% on average, while Abbe numbers were about a quarter too high, and absorption near the edge was often only half the measured."}, "notes": ["The onsets share the error of HSE06's gap. In our tests on nine compounds of Cu with an early transition metal, HSE06 was usually too wide, by 0.3 eV on average, and in two such oxides of Ag it was within 0.25.", "Coordinates of k are in the reciprocal axes of the conventional cell.", "The remaining notes are on the crystal's structure and ground state.", "r²SCAN+rVV10 puts Cu's and Ag's filled d levels too high, so such a compound's gap is typically 0.6 to 1.1 eV too narrow, and can close."], "values": {"refractive_index_at_long_wavelengths": 2.21, "electronic_permittivity": 4.87, "refractive_index_at_589_nm": 2.35, "refractive_index_at_589_nm_by_polarisation": {"along a": 2.42, "along b": 2.34, "along c": 2.28}, "birefringence_at_long_wavelengths": 0.124, "birefringence_at_589_nm": 0.146, "abbe_number": 10, "onset_of_direct_absorption_at_1_per_μm_eV": 3.13, "onset_above_band_gap_eV": 0.06, "onset_of_direct_absorption_at_10_per_μm_eV": 3.54, "direct_absorption_at_589_nm_per_μm": 0, "efficiency_of_an_ideal_solar_cell_0.5_μm_thick_by_direct_absorption_percent": 3.3}, "structure": {"origin_choice": 2, "cell": {"a": 5.889, "b": 13.079, "c": 22.374}, "sites": [["K", "16g", 0.125, 0.125, 0.4434], ["Ag", "8a", 0.125, 0.125, 0.125], ["Nb", "8b", 0.125, 0.125, 0.625], ["S", "32h", 0.0904, 0.2701, 0.9343]], "relaxed_in": "r²SCAN+rVV10", "starting_structure": "a measured one from the Crystallography Open Database"}, "ground_state": {"method": "r²SCAN+rVV10", "program": "dft", "energy_above_hull_meV_per_atom": 0, "magnetic_order": "none"}, "notes_on_the_results": {"notes": ["Every transition is moved up by 0.67 eV, which makes the least direct gap 3.06 eV, as in HSE06. That is also its band gap.", "The transition across r²SCAN+rVV10's least direct gap, at a point near k = (0.49, 0, 0), is weak: its Kane energy 2|p|²/m is 0.21 eV, as a mean over polarisations (0.00 along a, 0.64 along b and 0.00 along c). The first transition at that point whose mean Kane energy is 1 eV or more lies 1.32 eV higher.", "Some polarisation reaches 1 per μm at 3.07 eV, and at 3.54 eV all of them do, a spread of 0.47 eV. By axis, it is first reached at 3.54 eV along a, 3.07 eV along b and 3.25 eV along c.", "Up to 10 eV, the mean ε₂, smoothed, has 5 peaks, of which the lowest in energy and the most prominent are 4.7 at 3.8 eV, 6.2 at 4.8 eV, 6.6 at 5.9 eV and 4.0 at 9.3 eV.", "Sunlight (AM1.5G) offers 1.5 mA/cm² above the band gap of 3.06 eV, of which a film 500 nm thick on a mirror, with no reflection at its front, absorbs 1.3. With only the radiative loss of a perfect absorber with that gap, a film's efficiency would be 3.3%."]}, "run_times": {"this_property": ["HSE06 single point with band energies (16 atoms, 30 k-points, bands at 4 k-points): 39 s on 16 vCPUs (AMD EPYC).", "r²SCAN+rVV10 single point with independent-particle optics, 2 runs (16 atoms, 48 k-points): 43 s (1 k-point for the optics, 39 empty bands) and 8.1 min (88 empty bands) on 4 vCPUs (AMD EPYC).", "Together these used 45 vCPU-minutes."]}}